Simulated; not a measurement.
{"formula": "Rh3InAl2", "space_group": "P4/mmm", "property": "plasma frequency and Fermi velocity", "method": {"name": "r²SCAN", "program": "The DFT code and BoltzTraP2 26.3.1", "known_error": "In our tests on 28 metals, its plasma frequencies missed the measured ones by 13% in the median and were mostly too high, most of all in the magnets Fe and FeSn, at 1.7 and 2.6 times the measured."}, "notes": ["BoltzTraP2 interpolated the bands from 234 irreducible k-points. The sums over the Fermi surface are at 300 K, without spin–orbit coupling. The plasma frequency is Drude's, unscreened. All electrons are taken to have one mean free path λ, which isn't calculated. Correlations that make electrons heavier are left out."], "structure": {"cell": {"a": 2.979, "c": 9.674}, "sites": [["Rh", "1a", 0, 0, 0], ["Rh", "2g", 0, 0, 0.3061], ["In", "1d", 0.5, 0.5, 0.5], ["Al", "2h", 0.5, 0.5, 0.1567]], "relaxed_in": "r²SCAN", "starting_structure": "a calculated one from the Alexandria database"}, "values": {"plasma_frequency_eV": 5.02, "rms_fermi_velocity_1e5_m_per_s": 7.05, "resistivity_times_mean_free_path_1e-16_ohm_m2": 15.3, "lowest_plasma_frequency_eV": 4.89, "highest_plasma_frequency_eV": 5.28, "resistivity_times_mean_free_path_along_best_axis_1e-16_ohm_m2": 11.9, "resistivity_times_mean_free_path_along_worst_axis_1e-16_ohm_m2": 17.9}, "ground_state": {"method": "r²SCAN", "program": "dft", "energy_above_hull_meV_per_atom": 12, "magnetic_order": "none"}, "notes_on_the_results": {"notes": ["The plasma frequency is 4.89 eV in the ab plane and 5.28 along c, with a root mean square of 5.02. On their own k-mesh, these sums have 0.28 states per eV and atom at the Fermi level.", "The resistivity times λ is 17.9 × 10⁻¹⁶ Ω m² in the ab plane and 11.9 along c, with a harmonic mean of 15.3."]}, "run_times": {"this_property": ["r²SCAN single point with band energies, 3 runs (6 atoms, 484 k-points): from 10 s (bands at 98 k-points) to 12 s (bands at 320 k-points) on 4 vCPUs (AMD EPYC), summing to 34 s.", "BoltzTraP2, band interpolation and Boltzmann transport, 2 runs (6 atoms, 7 bands): 11 s (98 irreducible k-points) and 14 s (234 irreducible k-points) on 4 vCPUs (AMD EPYC).", "Together these used 3.9 vCPU-minutes."]}}